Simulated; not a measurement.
{"formula": "KSmTe2", "space_group": "R-3m", "property": "band gap under pressure", "method": {"name": "r²SCAN+rVV10, from cells of slightly less and more volume with the shape and atoms relaxed, at 0 K", "program": "our DFT code", "known_error": "In our tests of r²SCAN on nine mostly stiff crystals without moments, the gap's dE/d ln V was on average 1.0 eV from the measured one and its dE/dP 7 meV per GPa, though a soft crystal's error per GPa can be many times that; none of those tests used our PAW files with 4f in the core."}, "notes": ["With 4f held in the core, the band edges are those of the other electrons, and the real crystal may have a 4f level between them.", "The slopes leave out spin–orbit coupling, which can change them.", "The remaining notes are on the crystal's structure and ground state.", "Sm is calculated as trivalent, with its 4f electrons held in the core, so their moment and levels are left out. Its PAW file is pslibrary's, regenerated with an added f projector that was set by agreement with VASP.", "Sm's empty 4f level may really lie below the conduction band, and narrow the gap.", "The gap in r²SCAN+rVV10 is typically 20 to 30% too narrow, by our tests.", "With spin–orbit coupling a gap in r²SCAN+rVV10 is usually too narrow, so it needn't be nearer the real one than the gap without.", "The ground state's values with spin–orbit coupling are our DFT code's without it, plus the changes that VASP finds in r²SCAN, since our DFT code can't add it with our PAW files that hold 4f electrons in the core."], "caution": "The crystal's structure or ground state is in some doubt; see the notes after the results.", "values": {"gap_slope_with_pressure_meV_per_GPa": -80.2, "gap_slope_with_log_volume_eV": 2.48, "least_direct_gap_slope_with_log_volume_eV": 2.04, "hydrostatic_bulk_modulus_GPa": 31.0}, "structure": {"cell": {"a": 4.53, "c": 24.323}, "sites": [["K", "3a", 0, 0, 0], ["Sm", "3b", 0, 0, 0.5], ["Te", "6c", 0, 0, 0.2386]], "relaxed_in": "r²SCAN+rVV10", "starting_structure": "a calculated one from the Materials Project"}, "ground_state": {"method": "r²SCAN+rVV10", "program": "our DFT code", "energy_above_hull_meV_per_atom": 0, "band_gap_eV": 1.5, "band_gap_with_spin_orbit_eV": 1.2, "magnetic_order_without_4f_moments": "none"}, "notes_on_the_results": {"notes": ["With 2% less and more volume (steps of 0.02 in ln V), and the shape and atoms relaxed, the pressure changes by +0.65 and −0.59 GPa, which is a bulk modulus of 31.0 GPa. Each 1% of volume changes a by 0.29% and c by 0.42%.", "The r²SCAN+rVV10 gap changes by −51 meV when squeezed and by +48 meV when stretched, so dE/d ln V is 2.48 eV and dE/dP is −80.2 meV per GPa.", "The least direct gap changes by −42 meV when squeezed and by +40 meV when stretched, so its dE/d ln V is 2.04 eV and its dE/dP is −66.0 meV per GPa.", "The remaining notes are on the crystal's structure and ground state.", "The ground state's band edges weren't searched for again with spin–orbit coupling, so its gap with that may be too wide."]}, "run_times": {"this_property": ["Our DFT code, r²SCAN+rVV10 relaxation in a fixed cell, 5 runs (4 atoms, 256 k-points): from 10 s (1 step) to 17 s (3 steps) on 4 vCPUs (AMD EPYC), summing to 65 s.", "Our DFT code, r²SCAN+rVV10 single point with band energies, 3 runs (4 atoms, 64 k-points, bands at 39 k-points): 7 to 8 s each on 4 vCPUs (AMD EPYC), summing to 23 s.", "Together these used 5.9 vCPU-minutes."]}}